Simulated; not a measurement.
{"formula": "Mo2Se3S", "space_group": "P3m1", "property": "a calculation that gave no result", "of": {"calculation": "a switching path"}, "method": {"name": "a switching path, for the crystal as relaxed in r²SCAN+rVV10", "program": "The DFT code for the ground state"}, "caution": "The crystal's structure or ground state is in some doubt; see the notes after the results.", "structure": {"cell": {"a": 3.271, "c": 12.923}, "sites": [["Mo", "1a", 0, 0, 0], ["Mo", "1b", "1/3", "2/3", 0.4902], ["Se", "1a", 0, 0, 0.361], ["Se", "1a", 0, 0, 0.6193], ["Se", "1b", "1/3", "2/3", 0.8699], ["S", "1b", "1/3", "2/3", 0.117]], "relaxed_in": "r²SCAN+rVV10", "starting_structure": "a calculated one from the Open Quantum Materials Database"}, "ground_state": {"method": "r²SCAN+rVV10", "program": "dft", "energy_above_hull_meV_per_atom": 7, "magnetic_order": "none"}, "notes_on_the_results": {"notes": ["The polarisation would be the change from a reference, a non-polar structure halfway to the reversed crystal, and each one that DFT was given couldn't be relaxed, or changed too far as it relaxed. The search found only far references, which take a large shear, or a shift of over 1.2 Å for some atom or 0.56 Å as a root mean square. A real crystal may well not switch by so long a route.", "The remaining notes are on the crystal's structure and ground state.", "At its size, the gap in r²SCAN+rVV10 is typically 20 to 40% too narrow, by our tests, and can be under half the real one."]}, "run_times": {"this_calculation": ["The learned potential PET-OMat, screening of polarisation-switching paths (6 atoms, 2 paths): 16 s on 4 vCPUs (AMD EPYC).", "r²SCAN+rVV10 relaxation, 7 runs (6 atoms): from 19 s (324 k-points, 7 steps) to 60 s (180 k-points, 25 steps) on 16 vCPUs, summing to 3.9 min.", "r²SCAN+rVV10 single point (6 atoms, 720 k-points): 11 s on 16 vCPUs (AMD EPYC).", "Together these used 66 vCPU-minutes."]}}